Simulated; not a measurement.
{"formula": "GeSi3O8", "space_group": "P3_221", "property": "vacancy", "of": {"defect": "O vacancy", "site": ["O", "6c", 0.0582, 0.8527, 0.5585], "charge": 0}, "method": {"name": "r²SCAN supercell, relaxed in a fixed cell", "program": "dft", "known_error": "In 25 pure metals the vacancy's energy was 0.3 eV from the measured one on average and up to 1.1 eV off, and O's in twelve oxides 0.8 eV and up to 1.9; no alloy or metallic compound was checked, and of magnetic compounds only two oxides, whose O vacancies were 0.3 and 0.9 eV too high."}, "notes": ["It is in a supercell of 108 atoms that repeats every 11.3 Å.", "In the compound the chemical potential of O is at most its element's, and wherever it is lower, the vacancy costs less by as much.", "Only the neutral defect was calculated, though in a crystal with a gap a charged one may cost less.", "An element's sites are numbered in the order in which the structure lists them.", "The remaining notes are on the crystal's structure and ground state.", "The gap in r²SCAN is typically 20 to 30% too narrow, by our tests."], "values": {"formation_energy_with_its_atom_put_in_its_element_eV": 4.27, "the_same_with_no_atom_moved_eV": 5.51, "element_as": "O₂ molecules", "change_of_net_moment_muB": 0.0}, "structure": {"cell": {"a": 9.877, "c": 5.465}, "sites": [["Ge", "3a", 0.2359, 0, "2/3"], ["Si", "3a", 0.7296, 0, "2/3"], ["Si", "6c", 0.232, 0.5026, 0.6811], ["O", "6c", 0.0582, 0.8527, 0.5585], ["O", "6c", 0.0658, 0.3701, 0.5717], ["O", "6c", 0.1408, 0.7072, 0.2306], ["O", "6c", 0.2095, 0.6407, 0.7957]], "relaxed_in": "r²SCAN", "starting_structure": "an ordered model of a disordered alloy, made by putting other elements into a structure from the Materials Project or the Crystallography Open Database and relaxing it with the learned potential PET-OMat"}, "ground_state": {"method": "r²SCAN", "program": "dft", "energy_above_hull_meV_per_atom": 22, "magnetic_order": "none"}, "notes_on_the_results": {"notes": ["Of the sites that DFT relaxed, the cheapest is O1.", "Relaxing moves the nearest atoms: 1 Si by 0.27 Å inwards; 1 Ge by 0.30 Å inwards. The distances that shorten by 0.4 Å or more, to under 3.6 Å, are 1 Ge–Si from 3.11 to 2.47 Å, 1 Ge–O from 4.00 to 3.44 Å and 1 Ge–O from 4.22 to 3.48 Å.", "The crystal's gap in r²SCAN is 5.74 eV, and the vacancy leaves 2.0 electrons in it, about 0.4 eV above the valence band.", "A learned potential (PET-OMat) gave DFT its first guesses, and found no other low minimum by pushing the atoms around this vacancy. From the undistorted crystal, DFT reached the same energy. Also relaxed: O2, 0.18 eV higher (its largest move is Ge's 0.50 Å, its shortest new contact is Ge–Si at 2.50 Å and its highest filled level lies about 0.4 eV above the valence band). Further sites were relaxed only with that potential, which puts O4 and O3 higher, though it can misrank them."]}, "run_times": {"this_property": ["The learned potential PET-OMat, relaxations of a supercell with a vacancy (107 atoms, 4 defect positions): 2.4 min on 16 vCPUs (AMD EPYC).", "r²SCAN relaxation in a fixed cell, 5 runs (2×2×2 k-mesh): from 48 s (107 atoms, 5 steps) to 71 s (107 atoms, 7 steps) on 16 vCPUs (AMD EPYC), summing to 4.6 min.", "r²SCAN single point, 12 runs: from 13 s (36 atoms, 81 k-points) to 1.8 min (107 atoms, 2×2×2 k-mesh, spin-polarised) on 16 vCPUs (AMD EPYC), summing to 12 min.", "r²SCAN single point (36 atoms, 24 k-points): 21 s on 4 vCPUs (AMD EPYC).", "Together these used 5.2 vCPU-hours.", "Its runs, timed or not, include those on the perfect crystal, but not any shared ones behind its element's energy."]}}